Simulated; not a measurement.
{"film": "amorphous In–Ga–Zn oxide (In:Ga:Zn = 1:1:4)", "defect": "one added H", "method": "Plane-wave PAW DFT in VASP 6.6.1, with the potentials In_d, Ga_d_GW, Zn, O and H, at 450 eV, in a periodic amorphous cell of about 72 metal atoms, made self-consistent at the one k-point (¼, ¼, ¼). Each run begins with a rough one in PBEsol, which in a charged cell gives a BRMIX warning, as it starts from neutral atoms. Every run is a single point at a structure that r²SCAN relaxed in our DFT code, in a cell that a learned potential had quenched. A defect's structure is a minimum from a search about one site. It needn't be the lowest there, nor its charge the stable one. The cell has one defect for about 100 O, and a uniform background cancels any charge. Its O are matched to the perfect film's by the least movement, which also names any vacant site, and a distance from the defect is from the nearest of that site and its H. r²SCAN and LAK are meta-GGAs, and HSE06 is a screened hybrid. A quadrupole coupling, as NMR sees it, is C_Q = eQV_zz/h, where V_zz is the largest principal value in size of the electric field gradient at the nucleus, with the atoms at rest and no spin. η is that tensor's asymmetry, from 0 to 1, and near 1 the sign of C_Q means little. Q is 2.85783 for ²H, −25.58 for ¹⁷O, 772 for ¹¹⁵In, 107 for ⁷¹Ga and 122 for ⁶⁷Zn, in mb (Pyykkö, Mol. Phys. 116, 1328, 2018), the last good to 8%. The cores are frozen, so their polarisation is left out. The atoms described are any H, any hydroxyl's O, the nearest metal to any H on metal and, where electrons are trapped, the nearby metal or pair of metals whose spheres gain most s electrons in r²SCAN. Beside an H, those must also match the metals that hold the electrons in our DFT code. If that leaves no O or no metal, the most changed one is added, which is that within 4 Å whose 1s level the defect moves most, up or down. In, Ga and Zn count as bonded to O within 2.65, 2.35 and 2.5 Å, and to H within 2.45, 2.2 and 2.25, and H to O within 1.3.", "film's_making": "The film is modelled by 6 cubic, periodic and stoichiometric cells of 156 atoms, with no surface and no hydrogen of their own. A learned potential cooled each from a melt, at 10 K/ps from 1,900 to 700 K, at no pressure. 2 more of this film's cells were dropped for beginning to crystallise. r²SCAN relaxed the cells to zero pressure, though a cube keeps a shear stress of about 1 GPa, and aged them: it put a vacancy (neutral, and +2) or a proton at each O, or a hydride beside each metal atom, relaxed, undid that and relaxed again, and kept any form that was over 0.04 eV lower with no O–O or metal–metal bond. A wider search can still find lower ones. A sputtered or ALD film isn't made so, and its structure may differ.", "known_errors": "Against PySCF's r²SCAN with all electrons in 11 small molecules, the gradients at In, Ga and Zn were on average 10 to 12% too small with the usual potentials, and 2 to 4% with semicore ones, which free the next s and p shells. With either they were about 4% too small at O, and 3% too large at H. In four cells of amorphous InGaZnO₄, semicore potentials raised In's by 10%, Ga's by 9% and Zn's by 4%. No value here is corrected for that. In five defects' cells with the usual potentials, a cutoff of 600 eV or four k-points moved an element's in r²SCAN by under 1% on average. No larger cell was tried, and no second code has repeated a film.", "lab_check": "Against seven measured couplings of Zn, Ga and O in crystalline oxides and hydroxides, r²SCAN's median miss was 20%, which misses our bar of 15%, LAK's 20% and HSE06's 18%. r²SCAN's were 20 to 26% too small at three Ga, 43% at the one Zn, and up to 17% too large at three O. With semicore potentials, which we tried afterwards, its median miss was 18%. We found none at In or H, or in a film.", "series": "Quadrupole couplings: added H atoms in amorphous In–Ga–Zn oxide (In:Ga:Zn = 1:1:4)", "cell": {"name": "cell 1, site 103", "atoms_with_no_defect": "In12 Ga12 Zn48 O84", "side_Å": 12.49, "film's_density_g/cm³": 5.7}, "charge": "−1", "hydrogen_is": "a hydroxyl", "atoms_within_4_Å_of_the_defect_or_described_below,_by_their_numbers_in_this_cell,_xyz_in_Å": "H 156: 0.00 0.00 0.00; O 123: -0.35 0.91 -0.11; O 91: 1.19 -1.97 -0.03; Zn 62: 0.30 1.65 -1.85; Zn 64: -1.04 -2.30 -0.79; In 11: 0.25 1.72 2.08; O 126: -2.49 -1.21 0.15; O 147: 0.20 -0.23 2.77; In 8: -2.62 0.94 -0.31; Zn 38: 1.92 -1.22 -1.73; O 139: -0.16 -1.65 -2.38; O 103: 2.08 0.76 -2.22; O 129: 2.39 1.62 1.89; O 81: -0.96 1.26 -3.26; O 102: -2.26 3.03 -0.33; Ga 12: -0.88 -0.51 -3.67; Zn 67: 3.15 -2.09 0.48; O 78: -2.53 0.77 2.76; Zn 31: 1.76 -1.08 3.36", "about_this_form": ["In r²SCAN this form's highest filled level lies over the conduction edge or within 0.3 eV of it, so in a larger cell the band may take its electrons.", "Its H is bonded as at charge +1, and metals nearby trap the two further electrons. Except in Ga-rich films with no In, such forms nearly always lie over their site's form at +1 in HSE06, even with the Fermi level at the conduction edge."], "nuclei": [{"nucleus": "²H of atom 156", "is": "a hydroxyl's H", "neighbours_(and_how_many_O_each_metal_has)": "nearest O at 0.979 and 2.30 Å; its O has Zn at 2.00 Å (4 O), In at 2.28 Å (5 O), In at 2.42 Å (3 O)", "C_Q_MHz": {"r²SCAN": 0.262, "LAK": 0.262, "HSE06": 0.263}, "η": {"r²SCAN": 0.0, "LAK": 0.0, "HSE06": 0.0}}, {"nucleus": "¹⁷O of atom 123", "is": "a hydroxyl's O", "neighbours_(and_how_many_O_each_metal_has)": "Zn at 2.00 Å (4 O), In at 2.28 Å (5 O), In at 2.42 Å (3 O); H at 0.979 Å", "from_the_defect_Å": 0.98, "in_the_perfect_film": "Zn at 1.93 Å (4 O), In at 2.05 Å (4 O), In at 2.16 Å (5 O)", "moved_from_there_Å": 0.46, "in_the_perfect_film_in_r²SCAN": {"C_Q_MHz": 2.97, "η": 0.65}, "C_Q_MHz": {"r²SCAN": -5.63, "LAK": -5.87, "HSE06": -5.69}, "η": {"r²SCAN": 0.22, "LAK": 0.21, "HSE06": 0.22}}, {"nucleus": "¹¹⁵In of atom 11", "is": "a metal with a share of the trapped electrons", "neighbours": "O at 2.07, 2.15 and 2.42 Å; nearest metal Zn at 2.80 Å", "from_the_defect_Å": 2.72, "in_the_perfect_film": "O at 2.01, 2.05, 2.08 and 2.10 Å; nearest metal Zn at 3.08 Å", "moved_from_there_Å": 2.07, "s_electrons_gained_in_r²SCAN": 0.22, "in_the_perfect_film_in_r²SCAN": {"C_Q_MHz": -143, "η": 0.7}, "C_Q_MHz": {"r²SCAN": -430, "LAK": -441, "HSE06": -461}, "η": {"r²SCAN": 0.57, "LAK": 0.55, "HSE06": 0.58}}], "other_atoms_within_4_Å": {"columns": "the atom (and its neighbours), its distance from the defect in Å, C_Q in MHz in the perfect film in r²SCAN, the same here in r²SCAN, LAK and HSE06, and η here in r²SCAN", "rows": ["O 91 (Zn4, was InZn3) 2.30 -3.43 3.32 3.10 3.49 0.68", "Zn 62 (4 O) 2.49 15.3 15.2 15.5 15.5 0.16", "Zn 64 (5 O, was 4 O) 2.65 -23.8 -22.1 -22.6 -22.8 0.66", "O 126 (InZn3) 2.77 3.49 3.32 3.11 3.48 0.58", "O 147 (In2Zn) 2.79 4.79 3.62 3.26 3.88 0.32", "In 8 (5 O) 2.80 163 -130 -129 -139 0.95", "Zn 38 (5 O) 2.86 8.1 -10.0 -10.2 -10.6 0.48", "O 139 (GaZn3) 2.90 2.67 2.51 2.39 2.62 0.43", "O 103 (Zn4) 3.14 -2.02 -1.87 1.78 -1.94 0.95", "O 129 (InGaZn) 3.45 4.23 -4.09 -3.77 -4.27 0.87", "O 81 (GaZn2) 3.63 3.51 3.58 3.36 3.75 0.64", "O 102 (In2Zn) 3.79 4.60 5.12 4.66 5.42 0.27", "Ga 12 (4 O) 3.80 15.8 14.7 14.7 15.5 0.88", "Zn 67 (4 O, was 5 O) 3.81 -13.1 -15.0 -15.3 -15.3 0.94", "O 78 (InGaZn) 3.83 -3.45 -3.02 -2.87 -3.18 0.53", "Zn 31 (4 O) 3.94 -17.4 -24.3 -24.6 -25.4 0.39"]}, "run_times": ["r²SCAN ground state, with core levels and field gradients, in VASP, 2 runs (156 to 157 atoms): 601 to 739 s each on 16 vCPUs (AMD EPYC, Intel Xeon).", "LAK ground state, with core levels and field gradients, in VASP (157 atoms): 831 s on 16 vCPUs (AMD EPYC).", "HSE06 ground state, with core levels and field gradients, in VASP (157 atoms): 2,549 s on 16 vCPUs (Intel Xeon)."]}